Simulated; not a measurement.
{"series": "Planar faults in B2 RuGa", "what_changes": "the fault or slip", "about": "These values are gathered from the members' own records, and the series may have further members that aren't given here. A pair of members is compared in the methods that have both. The methods disagree on it if two put it in opposite orders, each by more than any stated margin, and it's otherwise too close to tell if one is within that margin. Signs are counted likewise. A percentage is null where the mean size is within the margin. Agreement between methods doesn't show that they're right.", "quantities": [{"quantity": "the fault's energy, in mJ/m²", "methods_and_checks": ["r²SCAN relaxed a member in the DFT code, with plane waves and PAW, and any other functional is a single point on that structure, scaled to its own volume but for HSE06 and TASK. This method missed its check against measurements. On 15 faults in eight ordered metals the median error was 41% (57 mJ/m²), 13 were too high, seven of them twofold or more, and only 52 of 75 pairs were in the right order."], "members": [{"member": "antiphase boundary on (1 1 0), with a shift of 1/2[1 -1 1]", "r2SCAN": 362.0, "PBEsol": 329.0, "RPBE": 271.0, "LDA": 336.0}, {"member": "antiphase boundary on (1 1 2), with a shift of 1/2[1 1 -1]", "r2SCAN": 615.0, "PBEsol": 597.0, "RPBE": 501.0, "LDA": 624.0}], "agreement": {"margin": 2.0, "all methods": {"on_each_member's_sign": {"agree": 2, "disagree": 0}, "on_each_pair's_order": {"agree": 1, "disagree": 0}}, "PBEsol against r2SCAN": {"on_each_member's_sign": {"agree": 2, "disagree": 0}, "on_each_pair's_order": {"agree": 1, "disagree": 0}, "mean_difference": -25.5, "mean_absolute_difference_as_percent_of_the_mean_size": 5.2, "mean_absolute_difference_in_changes_between_members_as_percent_of_their_mean_size": 5.9}, "RPBE against r2SCAN": {"on_each_member's_sign": {"agree": 2, "disagree": 0}, "on_each_pair's_order": {"agree": 1, "disagree": 0}, "mean_difference": -102.0, "mean_absolute_difference_as_percent_of_the_mean_size": 21.0, "mean_absolute_difference_in_changes_between_members_as_percent_of_their_mean_size": 9.1}, "LDA against r2SCAN": {"on_each_member's_sign": {"agree": 2, "disagree": 0}, "on_each_pair's_order": {"agree": 1, "disagree": 0}, "mean_difference": -8.5, "mean_absolute_difference_as_percent_of_the_mean_size": 3.6, "mean_absolute_difference_in_changes_between_members_as_percent_of_their_mean_size": 13.8}}}]}